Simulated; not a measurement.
{"formula": "ScRh2Ga", "space_group": "P4/mmm", "property": "plasma frequency and Fermi velocity", "method": {"name": "r²SCAN", "program": "The DFT code and BoltzTraP2 26.3.1", "known_error": "In our tests on 28 metals, its plasma frequencies missed the measured ones by 13% in the median and were mostly too high, most of all in the magnets Fe and FeSn, at 1.7 and 2.6 times the measured."}, "notes": ["BoltzTraP2 interpolated the bands from 774 irreducible k-points. The sums over the Fermi surface are at 300 K, without spin–orbit coupling. The plasma frequency is Drude's, unscreened. All electrons are taken to have one mean free path λ, which isn't calculated. Correlations that make electrons heavier are left out."], "structure": {"cell": {"a": 4.234, "c": 3.298}, "sites": [["Sc", "1a", 0, 0, 0], ["Rh", "2e", 0, 0.5, 0.5], ["Ga", "1c", 0.5, 0.5, 0]], "relaxed_in": "r²SCAN", "starting_structure": "a calculated one from the Open Quantum Materials Database"}, "values": {"plasma_frequency_eV": 2.98, "rms_fermi_velocity_1e5_m_per_s": 5.97, "resistivity_times_mean_free_path_1e-16_ohm_m2": 34.5, "lowest_plasma_frequency_eV": 2.54, "highest_plasma_frequency_eV": 3.71, "resistivity_times_mean_free_path_along_best_axis_1e-16_ohm_m2": 22.7, "resistivity_times_mean_free_path_along_worst_axis_1e-16_ohm_m2": 46.7}, "ground_state": {"method": "r²SCAN", "program": "dft", "energy_above_hull_meV_per_atom": 24, "magnetic_order": "none"}, "notes_on_the_results": {"notes": ["The plasma frequency is 2.54 eV in the ab plane and 3.71 along c, with a root mean square of 2.98. On their own k-mesh, these sums have 0.14 states per eV and atom at the Fermi level.", "The resistivity times λ is 46.7 × 10⁻¹⁶ Ω m² in the ab plane and 22.7 along c, with a harmonic mean of 34.5.", "The remaining notes are on the crystal's structure and ground state.", "The crystal lies 24 meV per atom above another structure of this formula, one from the Materials Project in space group Fm-3m."]}, "run_times": {"this_property": ["r²SCAN single point with band energies, 5 runs (4 atoms, 768 k-points): from 6 s (bands at 125 k-points) to 11 s (bands at 774 k-points) on 4 vCPUs (AMD EPYC), summing to 40 s.", "BoltzTraP2, band interpolation and Boltzmann transport, 3 runs (4 atoms): from 7 s (4 bands, 125 irreducible k-points) to 9 s (5 bands, 774 irreducible k-points) on 4 vCPUs (AMD EPYC), summing to 23 s.", "Together these used 4.2 vCPU-minutes."]}}